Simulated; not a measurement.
{"material": "amorphous SiO₂/largely crystalline HfO₂ with an oxide layer of 50% Ag and 50% Ge", "family": "dipole layers between amorphous silica and largely crystalline hafnia", "design": {"dopant": "Ag", "codopant": "Ge", "share": 50}, "added_cations_1e14_per_cm2": {"Ag": 3.63, "Ge": 3.63}, "method": "Learned potentials made this structure. NEP89 quenched the two films, and PET-MAD relaxed them, and then, with every mass set to 25 u, melted the middle of the stack at 5000 K, held it at 3200 K for 4.5 ps, cooled it to 1400 K in 9 ps and then to 100 K, and relaxed it. r²SCAN at 500 eV (PAW, Γ point, dipole correction) then relaxed it for up to 12 steps, towards 0.12 eV/Å. Atoms tagged 0 stayed where the potentials put them, and those tagged 2 moved as one body. The undoped stacks' and crystalline oxides' values were calculated beforehand in the DFT code, with the same PAW files. A threshold shift is the vacuum step of a blank, which is the same stack with a layer of HfO₂, less this stack's.", "check_against_measurements": "This method missed its check: for six elements, differences between mean shifts were 0.32 V off, where 0.25 was allowed and predicting no change gives 0.44. That supports a large change's direction, and not its size. The other quantities are unchecked. No measured shift was compared for Ag. No measured shift was compared for Ge.", "limits": "There is no silicon channel, gate metal or fixed charge, and the layer was put at the interface by hand. The potentials have no explicit long-range electrostatics. PET-MAD's energies favour large dipoles more than r²SCAN's do, so it probably exaggerates differences between layers. The slab's free faces can set its gap. The melt's height is fixed by an assumed volume for each oxide, which the added thickness mostly repeats.", "note": "This is one small glass. Its step scatters from glass to glass by 0.6 to 1.2 V, depending on the layer, so only the mean of many is a prediction. A state's shares are as the DFT code divides it among the atoms, and another division would give other shares.", "zero_of_the_shifts": "The blank only adds HfO₂ to HfO₂, which should shift nothing, yet its vacuum step lies 0.26 ± 0.05 V from that of the stack with no layer, for an unknown cause. So the zero of these shifts is unsure by about that much, and those from the blank were mostly more negative than the measured ones.", "threshold_shift_of_all_cells_V": {"mean": -0.768, "standard_error": 0.079, "cells": 123, "mean_from_the_stack_with_no_layer": -0.512}, "r2SCAN": {"vacuum_step_hafnia_less_silica_eV": -0.085, "slab_gap_eV": 2.321, "highest_filled_state_shares": {"O": 0.43, "Si": 0.0, "Hf": 0.03, "Ge": 0.0, "Ag": 0.54}, "lowest_empty_state_shares": {"O": 0.39, "Si": 0.03, "Hf": 0.02, "Ge": 0.02, "Ag": 0.55}, "threshold_shift_V": -1.439, "largest_force_left_eV_per_angstrom": 0.06, "dopants": {"Ag": {"effective_coordination_number": 2.96, "oxygen_bond_angstrom": 2.291, "share_of_its_oxygens_on_Si": 0.6, "share_of_its_oxygens_on_Hf": 0.7}, "Ge": {"effective_coordination_number": 3.98, "oxygen_bond_angstrom": 1.759, "share_of_its_oxygens_on_Si": 0.33, "share_of_its_oxygens_on_Hf": 0.6}}, "Si_O_Si_bridges": 40, "oxygens_on_one_Si": 15, "O_O_bonds": 0}, "structure_from_the_learned_potentials": {"cell_angstrom": [10.5, 10.5, 29.0], "elements": "O Si Si O O O Si O O O O Si O Si Si O Si Si O O O Si Si O O O O O O O O O Si O O O Si Si O O O Si O O O O Si O Si O Si O O O O Si O O Si Si O O Si Si O O Si O Si O O O Hf O O Hf O O Hf O O O Hf Hf Hf O O Hf O O Hf O O Hf O O O Hf O O O O O O Hf Hf O O O O O O O O O O O Hf Hf O O O O O O Hf Hf O O Hf O O Hf Hf Hf O O O O Hf O Hf Hf Hf Ge Ag Ge Ge O O O Ge O Ag Ag O O Ag O O O O", "tags": "110111100111101011111011101101111001010000000011000001100111110010010000122122112221122122111222111111122111211212221221112122122211222221111221111111111111111111", "positions_angstrom": [[1.607, 2.67, 9.826], [2.208, 8.208, 9.477], [0.545, 3.571, 9.023], [7.265, 9.87, 12.517], [10.43, 4.516, 10.223], [6.595, 1.883, 11.975], [1.778, 1.19, 10.44], [4.433, 6.752, 5.436], [5.133, 9.379, 5.932], [8.074, 0.695, 10.275], [4.85, 5.521, 9.647], [9.582, 5.636, 11.036], [4.403, 2.911, 15.266], [8.955, 9.348, 7.072], [4.666, 8.946, 11.255], [5.259, 4.156, 5.492], [0.028, 8.424, 11.621], [6.95, 0.417, 11.398], [0.31, 9.407, 12.879], [3.052, 0.608, 9.556], [7.318, 6.965, 13.666], [8.358, 6.497, 8.326], [6.201, 0.165, 16.104], [4.794, 3.703, 12.336], [8.595, 4.315, 17.402], [4.256, 7.725, 7.873], [8.762, 6.432, 9.881], [10.336, 6.836, 11.872], [6.817, 6.023, 8.25], [4.344, 9.559, 12.686], [7.017, 1.563, 16.061], [5.544, 10.334, 10.551], [4.671, 0.778, 9.428], [9.848, 2.943, 8.049], [9.446, 10.3, 8.286], [5.691, 7.782, 11.557], [4.066, 5.213, 5.87], [1.211, 0.228, 13.294], [5.896, 3.523, 7.902], [5.955, 1.586, 5.977], [10.474, 4.151, 5.759], [6.244, 3.152, 6.356], [1.408, 8.662, 8.109], [2.59, 8.597, 5.869], [10.284, 9.016, 6.147], [8.441, 7.936, 7.646], [5.742, 3.045, 11.213], [0.301, 0.598, 10.218], [6.064, 0.06, 6.59], [7.864, 3.404, 6.17], [1.165, 8.214, 6.576], [2.559, 4.74, 5.422], [1.379, 4.453, 7.925], [4.911, 2.251, 10.032], [2.005, 0.946, 12.036], [1.242, 4.994, 6.374], [0.971, 6.608, 6.405], [2.442, 6.607, 9.358], [8.741, 5.703, 16.552], [9.414, 10.386, 9.872], [3.665, 8.735, 10.022], [6.719, 4.026, 10.324], [9.262, 3.897, 6.834], [3.867, 6.323, 8.663], [6.766, 9.639, 15.007], [5.434, 0.229, 8.09], [4.122, 8.143, 6.275], [1.352, 8.598, 10.744], [6.134, 4.733, 8.963], [9.126, 5.378, 7.476], [7.634, 10.082, 6.433], [3.843, 5.244, 7.469], [4.022, 2.953, 17.254], [5.677, 7.688, 21.761], [5.676, 10.411, 21.568], [7.346, 2.629, 17.919], [9.176, 7.687, 21.76], [7.428, 5.201, 23.522], [6.026, 8.449, 13.526], [5.784, 4.128, 17.555], [9.179, 10.411, 21.568], [0.426, 2.761, 23.572], [9.177, 3.908, 23.149], [9.349, 5.092, 19.397], [3.36, 6.38, 16.02], [3.926, 5.202, 23.523], [9.175, 2.437, 21.76], [0.831, 7.861, 17.228], [3.926, 8.01, 23.574], [7.426, 2.76, 23.578], [6.83, 7.863, 18.151], [0.572, 0.964, 19.874], [2.879, 4.613, 17.007], [9.178, 9.158, 23.151], [0.427, 8.01, 23.574], [0.428, 10.452, 23.525], [2.199, 10.264, 14.492], [2.158, 5.016, 19.385], [6.393, 9.888, 17.536], [9.897, 6.373, 17.518], [7.18, 6.395, 19.58], [1.48, 6.997, 15.584], [5.299, 8.737, 19.418], [0.426, 5.202, 23.523], [2.177, 3.908, 23.149], [3.613, 7.983, 18.766], [3.936, 6.354, 19.962], [7.424, 3.825, 19.632], [7.426, 10.45, 23.525], [3.845, 0.865, 19.979], [4.571, 0.309, 15.875], [9.178, 5.161, 21.565], [3.826, 3.84, 19.345], [2.178, 10.41, 21.568], [5.677, 5.162, 21.566], [5.677, 2.437, 21.762], [4.85, 6.988, 17.462], [5.677, 3.908, 23.149], [7.426, 6.573, 22.049], [7.552, 6.77, 16.608], [7.479, 1.059, 19.858], [0.346, 6.32, 20.003], [2.177, 2.436, 21.76], [10.28, 9.528, 17.631], [3.927, 2.761, 23.575], [3.926, 1.321, 22.051], [5.662, 4.888, 19.412], [7.427, 8.009, 23.576], [2.176, 5.162, 21.566], [2.177, 9.158, 23.15], [9.049, 1.536, 17.922], [4.38, 8.082, 14.828], [0.426, 6.572, 22.048], [5.678, 9.158, 23.151], [0.425, 1.322, 22.049], [2.176, 7.688, 21.758], [3.927, 10.452, 23.526], [4.192, 5.516, 14.454], [2.855, 8.736, 16.809], [9.277, 0.022, 19.227], [2.127, 6.672, 18.18], [7.426, 1.322, 22.051], [3.926, 6.573, 22.048], [5.714, 0.194, 19.432], [2.212, 0.537, 19.31], [10.083, 3.247, 14.634], [5.0, 4.03, 14.089], [3.514, 9.514, 15.358], [9.143, 5.25, 15.002], [6.783, 4.143, 14.162], [0.15, 1.278, 13.97], [7.905, 5.379, 13.669], [0.446, 3.947, 19.159], [8.305, 0.857, 14.164], [10.365, 0.284, 15.932], [8.17, 8.891, 19.156], [2.132, 9.303, 19.107], [0.502, 2.553, 17.358], [5.492, 1.75, 18.185], [2.495, 1.564, 17.844], [9.326, 8.997, 10.694], [8.749, 4.863, 12.211]]}, "structure_after_r2SCAN": {"cell_angstrom": [10.5, 10.5, 29.0], "elements": "O Si Si O O O Si O O O O Si O Si Si O Si Si O O O Si Si O O O O O O O O O Si O O O Si Si O O O Si O O O O Si O Si O Si O O O O Si O O Si Si O O Si Si O O Si O Si O O O Hf O O Hf O O Hf O O O Hf Hf Hf O O Hf O O Hf O O Hf O O O Hf O O O O O O Hf Hf O O O O O O O O O O O Hf Hf O O O O O O Hf Hf O O Hf O O Hf Hf Hf O O O O Hf O Hf Hf Hf Ge Ag Ge Ge O O O Ge O Ag Ag O O Ag O O O O", "tags": "110111100111101011111011101101111001010000000011000001100111110010010000122122112221122122111222111111122111211212221221112122122211222221111221111111111111111111", "positions_angstrom": [[1.608, 2.657, 9.811], [2.211, 8.202, 9.475], [0.545, 3.571, 9.023], [7.306, 9.875, 12.466], [10.47, 4.538, 10.203], [6.618, 1.879, 11.942], [1.794, 1.17, 10.411], [4.433, 6.752, 5.436], [5.133, 9.379, 5.932], [8.077, 0.705, 10.237], [4.848, 5.514, 9.645], [9.595, 5.625, 11.022], [4.513, 2.789, 15.184], [8.955, 9.348, 7.072], [4.713, 8.927, 11.224], [5.259, 4.156, 5.492], [0.029, 8.409, 11.624], [6.956, 0.414, 11.359], [0.357, 9.373, 12.877], [3.05, 0.607, 9.485], [7.385, 6.858, 13.532], [8.358, 6.497, 8.326], [6.389, 0.03, 15.958], [4.833, 3.698, 12.305], [8.793, 4.236, 17.256], [4.256, 7.725, 7.873], [8.776, 6.428, 9.873], [10.32, 6.824, 11.877], [6.817, 6.023, 8.25], [4.416, 9.502, 12.672], [7.183, 1.445, 15.913], [5.54, 10.351, 10.535], [4.666, 0.783, 9.415], [9.848, 2.943, 8.049], [9.446, 10.3, 8.286], [5.785, 7.791, 11.436], [4.066, 5.213, 5.87], [1.298, 0.18, 13.26], [5.896, 3.523, 7.902], [5.955, 1.586, 5.977], [10.474, 4.151, 5.759], [6.244, 3.152, 6.356], [1.408, 8.662, 8.109], [2.59, 8.597, 5.869], [10.284, 9.016, 6.147], [8.441, 7.936, 7.646], [5.764, 3.038, 11.184], [0.304, 0.598, 10.22], [6.064, 0.06, 6.59], [7.864, 3.404, 6.17], [1.165, 8.214, 6.576], [2.559, 4.74, 5.422], [1.379, 4.453, 7.925], [4.906, 2.254, 10.017], [2.092, 0.864, 11.976], [1.242, 4.994, 6.374], [0.971, 6.608, 6.405], [2.444, 6.603, 9.349], [8.936, 5.641, 16.442], [9.42, 10.385, 9.872], [3.656, 8.742, 10.032], [6.742, 4.015, 10.298], [9.262, 3.897, 6.834], [3.867, 6.323, 8.663], [6.987, 9.464, 14.922], [5.434, 0.229, 8.09], [4.122, 8.143, 6.275], [1.336, 8.569, 10.724], [6.134, 4.733, 8.963], [9.126, 5.378, 7.476], [7.634, 10.082, 6.433], [3.843, 5.244, 7.469], [4.2, 2.818, 17.186], [5.908, 7.548, 21.603], [5.906, 10.272, 21.41], [7.545, 2.542, 17.783], [9.407, 7.548, 21.602], [7.659, 5.062, 23.365], [6.144, 8.372, 13.454], [5.971, 4.019, 17.409], [9.41, 10.271, 21.41], [0.657, 2.621, 23.415], [9.407, 3.769, 22.992], [9.586, 4.984, 19.247], [3.49, 6.313, 15.973], [4.156, 5.063, 23.365], [9.405, 2.298, 21.602], [1.028, 7.849, 17.18], [4.156, 7.871, 23.417], [7.657, 2.62, 23.42], [7.014, 7.758, 18.028], [0.776, 0.845, 19.721], [3.025, 4.488, 16.988], [9.409, 9.018, 22.993], [0.658, 7.87, 23.416], [0.658, 10.313, 23.367], [2.295, 10.206, 14.442], [2.379, 4.892, 19.187], [6.561, 9.785, 17.403], [10.089, 6.311, 17.397], [7.392, 6.286, 19.423], [1.646, 6.995, 15.514], [5.498, 8.62, 19.296], [0.656, 5.063, 23.365], [2.408, 3.768, 22.991], [3.81, 7.885, 18.676], [4.154, 6.221, 19.804], [7.628, 3.712, 19.482], [7.657, 10.311, 23.367], [4.049, 0.654, 19.808], [4.774, 0.195, 15.678], [9.409, 5.022, 21.407], [4.056, 3.697, 19.23], [2.408, 10.271, 21.41], [5.908, 5.022, 21.409], [5.908, 2.297, 21.604], [5.031, 6.902, 17.348], [5.908, 3.769, 22.992], [7.657, 6.433, 21.891], [7.724, 6.677, 16.469], [7.695, 0.972, 19.71], [0.581, 6.209, 19.83], [2.408, 2.297, 21.602], [10.383, 9.456, 17.471], [4.157, 2.621, 23.418], [4.157, 1.182, 21.893], [5.873, 4.775, 19.274], [7.658, 7.87, 23.419], [2.406, 5.022, 21.408], [2.408, 9.018, 22.992], [9.246, 1.451, 17.772], [4.504, 7.979, 14.714], [0.656, 6.432, 21.89], [5.908, 9.019, 22.993], [0.656, 1.182, 21.892], [2.407, 7.549, 21.6], [4.157, 10.312, 23.368], [4.306, 5.42, 14.422], [3.074, 8.692, 16.727], [9.459, -0.067, 19.099], [2.354, 6.587, 18.027], [7.656, 1.183, 21.893], [4.157, 6.433, 21.891], [5.947, 0.073, 19.286], [2.397, 0.364, 19.171], [10.307, 3.242, 14.557], [5.101, 3.942, 14.058], [3.655, 9.435, 15.224], [9.302, 5.204, 14.875], [6.889, 4.032, 14.113], [0.254, 1.275, 13.85], [7.99, 5.287, 13.626], [0.659, 3.829, 18.989], [8.305, 1.124, 13.972], [10.25, 0.245, 15.769], [8.313, 8.829, 19.045], [2.193, 9.122, 18.95], [0.735, 2.414, 17.176], [5.703, 1.641, 18.056], [2.708, 1.402, 17.725], [9.333, 8.999, 10.695], [8.791, 4.775, 12.149]]}, "run_times": ["melt and quench of 2 cells with the learned potential PET-MAD, 64 runs (162 atoms): 2,078 to 6,622 s each on 4 vCPUs (AMD EPYC, Intel Xeon).", "r²SCAN relaxation, 127 runs (162 atoms): 109 to 910 s each on 16 vCPUs (AMD EPYC, Intel Xeon).", "HSE06 single point, 3 runs (162 atoms): 580 to 706 s each on 16 vCPUs (AMD EPYC)."]}